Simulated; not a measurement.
{"formula": "Sb4Te2S", "space_group": "R-3m", "property": "Bader charges", "method": {"name": "r²SCAN+rVV10, with Bader's analysis of the density", "program": "our DFT code", "known_error": "In our tests on over 100 crystals, our DFT code's and VASP's mean charges of an element differed by 0.01 e in the median, and by about 0.3 e at most, in perchlorates, where our DFT code's match a calculation with all the electrons."}, "notes": ["Sites are numbered by element in the order of the structure's list, and are given only where an element's atoms differ by 0.05 e or more.", "A Bader charge is not an oxidation state: in a salt it's usually smaller, and in an alloy it also counts how the atoms share the space.", "Our own script averages the atoms' charges, and gives any maximum of the density on a bond between two like atoms of a non-metal or metalloid to those atoms.", "Electrons between the atoms, as in an electride, count as an atom's unless the density has a maximum there.", "The values leave out spin–orbit coupling.", "The remaining notes are on the crystal's structure and ground state.", "The ground state's two gaps alone don't show whether spin–orbit coupling has inverted the bands."], "caution": "The crystal's structure or ground state is in some doubt; see the notes after the results.", "structure": {"cell": {"a": 4.193, "c": 41.945}, "sites": [["Sb", "6c", 0, 0, 0.1479], ["Sb", "6c", 0, 0, 0.2944], ["Te", "6c", 0, 0, 0.4135], ["S", "3a", 0, 0, 0]], "relaxed_in": "r²SCAN+rVV10", "starting_structure": "a calculated one, made by putting other elements into a structure from the Materials Project or the Crystallography Open Database and relaxing it with the learned potential PET-OMat"}, "values": {"mean_charges_e": {"Sb": 0.41, "Te": -0.37, "S": -0.9}, "charges_of_unlike_sites_e": {"Sb1": 0.03, "Sb2": 0.79}, "mean_basin_volumes_Å3": {"Sb": 28.6, "Te": 37.0, "S": 24.5}}, "ground_state": {"method": "r²SCAN+rVV10", "program": "our DFT code", "energy_above_hull_meV_per_atom": 15, "magnetic_order": "none"}, "notes_on_the_results": {"notes": ["The remaining notes are on the crystal's structure and ground state.", "The ground state's bands, in r²SCAN+rVV10, touch or overlap only slightly, and that functional can close a real gap."]}, "run_times": {"this_property": ["Our DFT code, r²SCAN+rVV10 single point with Bader charges (7 atoms, 196 k-points): 15 s on 4 vCPUs (AMD EPYC)."]}}